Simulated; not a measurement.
{"formula": "AgCl", "space_group": "Fm-3m", "property": "sound speeds, the Debye temperature, and rough estimates of the thermal conductivity", "method": {"name": "Christoffel's equation for sound, starting from the crystal as relaxed in BLYP", "program": "dft", "run_in": "BLYP", "by_quantity": ["Debye temperature, longitudinal speed of sound, transverse speed of sound: BLYP, from the elastic constants"], "in_general": "The elastic constants, from strained cells in the ground state's own method, give the speeds and the Debye temperature. Cahill's model gives the conductivity of a glass, and Slack's formula a rough one for the crystal, with no scattering calculated and the anharmonicity guessed from Poisson's ratio. In our test on 51 measured crystals, with r²SCAN's elastic constants, Slack's was typically off by a factor of 2.6, either way. The ground state's own program gives the stresses. Our own scripts fit the elastic constants to them, and apply the published formulas."}, "caution": "Some of these results are doubtful; see the notes after them.", "values": {"longitudinal_sound_speed_of_a_polycrystal_in_km/s": 2.94, "shear_sound_speed_of_a_polycrystal_in_km/s": 1.1, "Debye_mean_of_the_sound_speeds_in_km/s": 1.24, "highest_sound_speed_in_any_direction_in_km/s": 3.04, "lowest_sound_speed_in_any_direction_in_km/s": 0.86, "acoustic_impedance_of_a_polycrystal_in_MRayl": 14.6, "Debye_temperature_from_the_elastic_constants_in_K": 128, "least_lattice_thermal_conductivity_at_300_K_by_Cahill's_model_in_W/(m_K)": 0.34, "lattice_thermal_conductivity_at_300_K_by_Slack's_formula_in_W/(m_K)": 0.3}, "structure": {"cell": {"a": 5.759}, "sites": [["Ag", "4a", 0, 0, 0], ["Cl", "4b", 0.5, 0.5, 0.5]], "relaxed_in": "BLYP", "starting_structure": "a measured one from the Crystallography Open Database"}, "notes_on_the_results": {"notes": ["Sound, from the elastic constants by the DFT code's BLYP: in a polycrystal 2.94 km/s lengthwise and 1.10 in shear, from a bulk modulus of 34.9 GPa, a shear modulus of 6.0 GPa and a density of 4.98 g/cm³. Its acoustic impedance is 14.6 MRayl.", "The three waves' speeds in km/s are 2.83, 1.30 and 1.30 along a. Over all directions they range from 0.86 to 3.04.", "Debye temperature: 128 K, from a mean speed of 1.24 km/s, which is over the single crystal's directions and weights the slowest waves most.", "Cahill's model gives 0.34 W/(m K) at 300 K for the conductivity that its lattice would have as a glass, which is roughly the least that it could have.", "Slack's formula gives 0.32 W/(m K) at 300 K, for 2 atoms in the primitive cell and a Grüneisen parameter of 2.86, which is only guessed from Poisson's ratio, 0.42. No scattering of phonons was calculated. That is under the value for a glass, so one of the two estimates has failed here."]}, "run_times": {"this_calculation": ["BLYP relaxation in a fixed cell for the elastic constants, 2 runs (2 atoms, 7×7×7 k-mesh, 1 step): 2 to 3 s each on 4 vCPUs (Intel Xeon)."]}}